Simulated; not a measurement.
{"formula": "CaCoN", "space_group": "P4/mmm", "property": "Bader charges", "method": {"name": "r²SCAN, with Bader's analysis of the density", "program": "our DFT code", "known_error": "In our tests on over 100 crystals, our DFT code's and VASP's mean charges of an element differed by 0.01 e in the median, and by about 0.3 e at most, in perchlorates, where our DFT code's match a calculation with all the electrons."}, "notes": ["A Bader charge is not an oxidation state: in a salt it's usually smaller, and in an alloy it also counts how the atoms share the space.", "Our own script averages the atoms' charges, and gives any maximum of the density on a bond between two like atoms of a non-metal or metalloid to those atoms.", "The remaining notes are on the crystal's structure and ground state.", "r²SCAN can choose the wrong magnetic order, or give one to a crystal that really has none."], "caution": "The crystal's structure or ground state is in some doubt; see the notes after the results.", "structure": {"cell": {"a": 3.574, "c": 3.528}, "sites": [["Ca", "1a", 0, 0, 0], ["Co", "1d", 0.5, 0.5, 0.5], ["N", "1c", 0.5, 0.5, 0]], "relaxed_in": "r²SCAN", "starting_structure": "a calculated one from the Alexandria database"}, "values": {"mean_charges_e": {"Ca": 1.43, "Co": 0.14, "N": -1.57}, "mean_basin_volumes_Å3": {"Ca": 12.8, "Co": 18.4, "N": 13.9}}, "ground_state": {"method": "r²SCAN", "program": "our DFT code", "energy_above_hull_meV_per_atom": 23, "magnetic_order": "antiferromagnetic"}, "notes_on_the_results": {"notes": ["The remaining notes are on the crystal's structure and ground state.", "The crystal lies 23 meV per atom above another structure of this formula, one built by analogy with a form of CaNiN, in space group P4_2/mmc.", "Calculated moments can open a gap as narrow as this crystal's in one that is really a metal, as r²SCAN's do in TaSe₂, though a real gap may also be wider."]}, "run_times": {"this_property": ["Our DFT code, r²SCAN single point with Bader charges (6 atoms, 432 k-points, spin-polarised): 18 s on 4 vCPUs (AMD EPYC)."]}}